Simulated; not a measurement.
{"formula": "Ta6Nb3Au", "space_group": "P2_1/m", "property": "Mössbauer parameters", "of": {"nucleus": "197Au"}, "method": {"name": "r²SCAN", "program": "dft", "known_error": "Those of linear gold(I) were 11 to 38% too small, and those of square-planar gold(III) up to 1.9 mm/s off, most of all where the measured one is near zero."}, "notes": ["Spin–orbit coupling is left out, which can move the gradients at and beside Ta and Au. In our tests it moved some heavy elements' by next to nothing, and Bi's in Bi₂Se₃ by over half.", "The line was fitted to shifts from −1.47 to +2.45 mm/s, so one outside that range may be further off."], "structure": {"cell": {"a": 8.006, "b": 4.728, "c": 9.895, "beta": 107.27}, "sites": [["Ta", "2e", 0.042, 0.25, 0.3945], ["Ta", "2e", 0.2562, 0.25, 0.9991], ["Ta", "2e", 0.3458, 0.25, 0.2996], ["Ta", "2e", 0.4483, 0.25, 0.591], ["Ta", "2e", 0.6463, 0.25, 0.1944], ["Ta", "2e", 0.8677, 0.25, 0.8013], ["Nb", "2e", 0.1599, 0.25, 0.7021], ["Nb", "2e", 0.7471, 0.25, 0.4988], ["Nb", "2e", 0.9454, 0.25, 0.0971], ["Au", "2e", 0.5614, 0.25, 0.8839]], "relaxed_in": "r²SCAN", "starting_structure": "a calculated one from the Alexandria database"}, "values": {"sites": {"Au": {"isomer_shift_mm_per_s": null, "quadrupole_splitting_mm_per_s": 0.7, "Vzz_1e21_V_per_m2": 6.6, "asymmetry": 0.04, "Vzz_axis": "at 38° to its shortest bond (to Ta)"}}}, "ground_state": {"method": "r²SCAN", "program": "dft", "energy_above_hull_meV_per_atom": 25, "magnetic_order": "none"}, "notes_on_the_results": {"notes": ["The parameters are for atoms at rest. Velocities are for the γ ray of 77.3 keV. The splitting has the sign of eQVzz, for the ground level's tabulated quadrupole moment Q of +547 mb (Stone, IAEA, INDC(NDS)-0833, 2021).", "At Au the isomer shift comes out as +4.91 mm/s.", "At Au, a coarser mesh of k-points changes the quadrupole splitting by 0.04 mm/s.", "By Löwdin's projections in the DFT code, Au's d orbitals hold 9.40 electrons, and dxy + dx²−y² − (dxz + dyz)/2 − dz² is −0.02, with z along the axis of Vzz. These counts move charge from anions to cations, so they compare only between sites with like neighbours, and to about 0.03 electron. A positive imbalance makes Vzz more positive, but uneven p orbitals, which aren't counted, often outweigh it.", "The isomer shift is against a source in Pt, from the density at the nucleus by a straight line that is fitted to the measured shifts of 12 sites. It misses those by nearly a fifth of their range, so the shift isn't given as a value."]}, "run_times": {"this_property": ["r²SCAN single point with electric field gradients (20 atoms, 540 k-points): 2.3 min on 16 vCPUs (Intel Xeon).", "r²SCAN single point with electric field gradients on a coarser k-mesh as a check (20 atoms, 270 k-points): 5.2 min on 4 vCPUs (Intel Xeon).", "r²SCAN single point (20 atoms, 270 k-points): 85 s on 16 vCPUs (Intel Xeon).", "Together these used 80 vCPU-minutes."]}}